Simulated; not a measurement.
{"formula": "V2Sb", "space_group": "I4/mmm", "property": "orbital make-up of the electronic states", "method": {"name": "r²SCAN, with Löwdin's projections of the states", "program": "our DFT code", "known_error": "In our tests on 61 crystals, our DFT code and VASP agreed within 0.05 eV on a centre and 1 point on a share nine times in ten, but another choice of orbitals often changes a share by 10 to 60% of itself, and typically moves a centre by 0.1 eV, or by 0.3 for an early metal's d and 0.7 for a metal's p."}, "notes": ["Our DFT code projects the states on free atoms' orbitals, made orthogonal by Löwdin's method, and our own script averages over energy, so counts and shares are approximate.", "A shell's centre is the mean energy of the middle 80% of its filled states, over all its element's atoms, and its marks are the means around their 10% and 90% points. Its count includes its share of the bonds, so a formally empty shell has one too.", "Energies are from the Fermi level, and states are counted down to −17 eV. A shell may have gaps between its marks, so its centre is a mean and needn't be a level. Weight in a distant band can pull a mark far out, and the centre too.", "Densities of states are of both spins, and are converged to about 5%, except beside narrow peaks and in dips. Those at the Fermi level are averaged over about 0.1 eV, so beside a steep edge they take in its tail.", "The rest of the states lies in shells that aren't named, such as most elements' outer s, or in no orbital, as between the atoms. Most metals' empty p shells aren't projected on, so their neighbours' counts and shares take in part of that weight.", "These states are calculated without spin–orbit coupling, which would split Sb 5p.", "The remaining notes are on the crystal's structure and ground state.", "r²SCAN can give a metal moments that are too large, or that the real one lacks, and can choose the wrong order.", "r²SCAN's large moments on V made several metals' volumes over 5% too large in our tests."], "structure": {"cell": {"a": 4.138, "c": 12.77}, "sites": [["V", "4c", 0, 0.5, 0], ["V", "4e", 0, 0, 0.1283], ["Sb", "4e", 0, 0, 0.3515]], "relaxed_in": "r²SCAN", "starting_structure": "a calculated one from the Open Quantum Materials Database"}, "values": {"filled_shells": {"V 3d": {"electrons_per_atom": 3.9, "centre_eV": -1.53, "lower_mark_eV": -3.5, "upper_mark_eV": -0.5}, "Sb 5s": {"electrons_per_atom": 1.6, "centre_eV": -9.96, "lower_mark_eV": -10.9, "upper_mark_eV": -6.7}, "Sb 5p": {"electrons_per_atom": 3.9, "centre_eV": -3.34, "lower_mark_eV": -5.2, "upper_mark_eV": -1.3}}, "states_at_the_fermi_level_per_eV_per_atom": 0.38, "mean_states_per_eV_per_atom_in_ranges_from_the_fermi_level": {"−1.5 to 0 eV": 1.2, "−0.3 to 0 eV": 0.5, "0 to 0.3 eV": 0.33, "0 to 1.5 eV": 0.56}, "shares_at_the_fermi_level_percent": {"V 3d": 84, "Sb 5p": 11, "the rest": 5}, "states_at_the_fermi_level_per_eV_per_atom_of_its_element": {"V 3d": 0.48, "Sb 5s": 0.006, "Sb 5p": 0.12}}, "ground_state": {"method": "r²SCAN", "program": "our DFT code", "energy_above_hull_meV_per_atom": 0, "magnetic_order": "antiferromagnetic"}, "notes_on_the_results": {"notes": ["Within 1.5 eV of the Fermi level the density of states, per eV and atom and averaged over about 0.1 eV, is highest (2.08) at −1.15 eV. It stays above half of that from −1.58 to −0.58 eV, which reaches beyond those 1.5 eV. Within 1.5 eV of the Fermi level it is lowest (0.32) at +0.20 eV."]}, "run_times": {"this_property": ["Our DFT code, r²SCAN single point with density of states (12 atoms, 243 k-points, 1,536-point k-mesh for the density of states, spin-polarised): 35 s on 16 vCPUs (AMD EPYC)."]}}